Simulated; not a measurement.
{"formula": "Ti2MoS4", "space_group": "C2/m", "property": "Bader charges", "method": {"name": "r²SCAN, with Bader's analysis of the density", "program": "our DFT code", "known_error": "In our tests on over 100 crystals, our DFT code's and VASP's mean charges of an element differed by 0.01 e in the median, and by about 0.3 e at most, in perchlorates, where our DFT code's match a calculation with all the electrons."}, "notes": ["A Bader charge is not an oxidation state: in a salt it's usually smaller, and in an alloy it also counts how the atoms share the space.", "Our own script averages the atoms' charges, and gives any maximum of the density on a bond between two like atoms of a non-metal or metalloid to those atoms.", "Electrons between the atoms, as in an electride, count as an atom's unless the density has a maximum there.", "The remaining notes are on the crystal's structure and ground state.", "Without a U, r²SCAN can turn an insulating sulfide or selenide with moments into a metal, as r²SCAN did GaV₄S₈ in our tests, though most such metals had no gap in HSE06 either.", "r²SCAN can give a metal moments that are too large, or that the real one lacks, and can choose the wrong order."], "caution": "The crystal's structure or ground state is in some doubt; see the notes after the results.", "structure": {"cell": {"a": 13.282, "b": 3.353, "c": 6.166, "beta": 119.02}, "sites": [["Ti", "4i", 0.2571, 0, 0.217], ["Mo", "2a", 0, 0, 0], ["S", "4i", 0.1142, 0, 0.7845], ["S", "4i", 0.365, 0, 0.6994]], "relaxed_in": "r²SCAN", "starting_structure": "a calculated one from the Open Quantum Materials Database"}, "values": {"mean_charges_e": {"Ti": 1.61, "Mo": 1.28, "S": -1.13}, "mean_basin_volumes_Å3": {"Ti": 9.5, "Mo": 13.8, "S": 21.8}}, "ground_state": {"method": "r²SCAN", "program": "our DFT code", "energy_above_hull_meV_per_atom": 81, "magnetic_order": "antiferromagnetic"}, "notes_on_the_results": {"notes": ["The remaining notes are on the crystal's structure and ground state.", "In its magnetic order, a distortion strains the crystal by up to 0.2% and shifts atoms by up to 0.04 Å, which is averaged out in the structure that is given."]}, "run_times": {"this_property": ["Our DFT code, r²SCAN single point with Bader charges (28 atoms, 224 k-points, spin-polarised): 2.1 min on 16 vCPUs (AMD EPYC)."]}}